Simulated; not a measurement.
{"formula": "Cs2UW3O12", "space_group": "P2/m", "property": "magnetic ground state among collinear orders", "method": {"name": "r²SCAN+U (U = 1 eV on uranium and 3 eV on W)", "program": "dft", "known_error": "On oxides and halides of Ce and uranium we have tested it on only two measured magnets, which are too few to give its error."}, "notes": ["The moments are spins alone, and a site's is that within a sphere whose radius is about 0.4 of its atom's shortest bond. That holds only a third to three quarters of a 4d or 5d ion's spin.", "A label such as U1 counts that element's sites, in the structure's order.", "The values with spin–orbit coupling rest on a further run, with no atom moved and the spins started along c. All the others leave it out. A small change in an actinide's spin doesn't show that the coupling matters little.", "The polarisation is averaged over about 0.1 eV.", "The moments on uranium are the spins alone, without the orbital moment, which opposes the spin and is usually as large or larger. The real moments on uranium, and their order, may be quite different, or they may vanish.", "The magnetic orders were compared without spin–orbit coupling, which is strong on W, and can change which is lowest."], "caution": "Some of these results are doubtful; see the notes after them.", "structure": {"cell": {"a": 7.586, "b": 7.351, "c": 10.604, "beta": 92.15}, "sites": [["Cs", "2m", 0.2342, 0, 0.3849], ["Cs", "2n", 0.2597, 0.5, 0.1226], ["U", "1a", 0, 0, 0], ["U", "1h", 0.5, 0.5, 0.5], ["W", "1d", 0.5, 0, 0], ["W", "1f", 0, 0.5, 0.5], ["W", "4o", 0.25, 0.2484, 0.751], ["O", "2m", 0.2292, 0, 0.6928], ["O", "2m", 0.2733, 0, 0.0701], ["O", "2n", 0.2294, 0.5, 0.4296], ["O", "2n", 0.256, 0.5, 0.7984], ["O", "4o", 0.0624, 0.2066, 0.8629], ["O", "4o", 0.0761, 0.3167, 0.6174], ["O", "4o", 0.418, 0.1878, 0.8753], ["O", "4o", 0.4307, 0.294, 0.6323]], "relaxed_in": "r²SCAN+U (U = 1 eV on uranium and 3 eV on W)", "starting_structure": "a calculated one from the Alexandria database"}, "values": {"magnetic_order": "ferrimagnetic", "kind_of_order_is_decided_in_this_method": true, "net_moment_μB_per_formula_unit": 1.0, "magnetisation_T": 0.039, "site_moments_μB": {"U1": 1.15, "U2": -0.84, "W1": 0.47, "W3": 0.09, "O5": -0.04, "O2": -0.06}, "spin_polarisation_at_fermi_level_percent": 99, "whole_band_gap_of_the_insulating_spin_eV": 1.76, "with_spin_orbit": {"sizes_of_spin_moments_μB": {"U": {"from": 0.77, "to": 1.01}, "W": {"from": 0.01, "to": 0.41}}, "net_spin_moment_μB_per_formula_unit": 0.93}, "without_it_on_the_same_k_points": {"sizes_of_spin_moments_μB": {"U": {"from": 0.83, "to": 1.12}, "W": {"from": 0.02, "to": 0.43}}, "net_spin_moment_μB_per_formula_unit": 1.0}, "list_of_orders": [{"order": "parallel spins", "energy_meV_per_magnetic_atom": 0}, {"order": "spins opposed in 2/3 of the U–U pairs at 7.35 Å (0.1 μB on W)", "energy_meV_per_magnetic_atom": 80}, {"order": "another order (0.1 μB on W)", "energy_meV_per_magnetic_atom": 82}]}, "ground_state": {"method": "r²SCAN+U", "program": "dft", "energy_above_hull_meV_per_atom": 19}, "notes_on_the_results": {"notes": ["By their coarse meshes of k-points, the list's energies can be several meV off.", "The crystal's relaxation began in space group R-3m with 18 atoms in the primitive cell, and didn't keep that symmetry.", "Spins are parallel out to 7.35 Å, and opposed in all of the U1–U2 pairs at 7.38 Å and in all at 7.58 Å.", "This is the lowest state found from nine collinear starts. The list's distances and energies, per U, are from rougher runs with fewer k-points, on the structure relaxed from parallel spins. The order that ends lowest has none of U–W at 3.79 Å, all at 6.44 Å, 2/3 of U–U at 7.35 Å and none of W–W at 7.35 Å opposed. With the two compared states relaxed and with the full k-points, this state lies 63 meV per U below parallel spins. The list leaves out further states, from +87 up.", "This order ends lower than any in the list, after a relaxation that shifts atoms by up to 0.08 Å.", "The electrons with a U may settle in several states, and this is the lowest that a search found in this cell. The orbitals with a U have less symmetry than the starting structure, and the atoms were free to follow. An order of f orbitals can distort a crystal far more here than it really does.", "The ground state's Fermi level lies about 0.4 eV above a gap of about 0.5 eV, with 1 electron between them for every 36 atoms. It is a half-metal, with its gap in the minority spin.", "The crystal comes out as a metal with its U, which suits insulators: a U favours moments, and an order of charges or orbitals that would open a gap can be missed."]}}